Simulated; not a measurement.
{"material": "amorphous InGaZnO₄", "defect": "Si in place of Ga", "method": "These results are calculated by density functional theory, in the hybrid HSE06 unless a key names another functional. The film is modelled by 6 periodic cells, with no surface, which were chosen from 8 for a low energy and a wide gap. First the learned potential PET-MAD-S 1.6 quenched them from the melt at about 60 K/ps, with springs to keep hot anions from pairing. r²SCAN then aged each by keeping whichever of over 100 local disturbances lowered it, and r²SCAN+rVV10 relaxed it to zero stress. Plain r²SCAN then relaxed its atoms once more. Each site is a random Ga atom of a cell. The film only relaxes about the defect, and isn't melted or annealed with it, so an impurity that was there during growth may be bonded otherwise. Our plane-wave PAW DFT code relaxed each charge at fixed volume and spin, first in r²SCAN (500 eV) from distorted starts and from the neighbouring charges' structures, and then in HSE06 (450 eV) from the best of those, at the k-point (¼, ¼, ¼), with Γ too for the band edges. Spin–orbit coupling and zero-point motion are left out. Charged cells have Kumagai and Oba's correction, and vertical levels that of Gake et al., both in our own code, with the film's dielectric constants from perturbation theory in r²SCAN, at Γ in one to three of its cells.", "known_error": "In our tests, mostly on vacancies, H and main-group guests in oxides and nitrides, a site's thermodynamic level in HSE06 moved by 0.05 eV in VASP at the same structures (root mean square), by 0.2 in a cell four times as large, and by 0.2 with 60% more starts, which moved a mean of six sites by 0.1. Most hardly moved, and a few by 1 eV or more. Those starts moved HSE06's vertical levels by 0.4 eV, and formation energies in both HSE06 and r²SCAN by 0.2, apart from two sites in Si₃N₄. Where we compared them, HSE06's gaps of such cells lay from about 1.5 eV under measured ones (SiO₂ and AlN) to about 1 over (Nb₂O₅), so whether a level near an edge is in a real film's gap isn't settled.", "check_against_measurements": "In HSE06, eleven vertical levels in amorphous oxides were 0.9 eV from measured absorption, photoemission and detrapping energies (root mean square), which misses our bar of 0.6, though an absorption also has the attraction that these leave out. The error in a change was 1.2 eV, against 2.1 for predicting none. HSE06's thermodynamic levels in two silicate glasses failed against redox potentials in melts: under 80% of pairs were in order, and changes were worse than predicting none. A melt compensates each charge and these cells don't, and the errors follow the defect's charge, by about 1 eV for each unit.", "definitions": "A level is the Fermi level at which two relaxed charges are equal in energy, whatever barrier lies between them. A vertical level keeps the atoms of its first charge, and has no attraction between electron and hole. Each method's edges are its own highest filled and lowest empty levels of the same cell with nothing added. They can be tail states, and they and the film's own traps can lie on the miscoordinated atoms that a fast quench leaves. U is the level at which a charge gains an electron less that at which it loses one. It is given only at sites where every carrier is on or beside the defect, and the spin on the Si changes in both steps with no bond between anions made or broken, so its mean needn't be the difference of the mean levels. A carrier counts as spread if under about half of it lies in a sphere of 15 atoms' volume. So small a cell can't hold a shallow, hydrogen-like state. A state with no unpaired electron is spin-restricted. Each method has its own state of each charge, which is the lowest that it found, except that one with a spread carrier has to be 0.7 eV lower to count, and one with a carrier trapped elsewhere 0.5 eV. Charges that weren't tried can be lower, as the film itself can trap further carriers. A bond is any contact within 0.45 Å of the covalent radii's sum that no third atom bridges at over 80°. Formation energies have the Fermi level at the method's own valence edge, and exchange atoms with Si and α-Ga. They leave out what the glass itself gained, where undoing the defect shows a gain. If the Si held all the change, its formal valence would be the charge plus 3.", "charges_tried": ["+1", "0", "−1"], "sites": 6, "levels": [{"charges": "+1/0", "above_valence_edge_in_hse06_ev": null, "below_conduction_edge_in_hse06_ev": null, "above_valence_edge_by_site_in_hse06_ev": [null, null, null, null, null, null], "notes_on_hse06": ["At all 6 sites there is no value, as a carrier is spread over the cell at charge 0."]}, {"charges": "0/−1", "above_valence_edge_in_hse06_ev": null, "below_conduction_edge_in_hse06_ev": null, "above_valence_edge_by_site_in_hse06_ev": [null, null, null, null, null, null], "notes_on_hse06": ["At all 6 sites there is no value, as a carrier is spread over the cell at charge 0 and −1."]}], "states_in_hse06": [{"charge": "+1", "sites_where_it_is_the_lowest_of_the_charges_tried_somewhere_in_the_gap": 6, "sites_by_unpaired_electrons": {"0": 6}, "bonds_of_the_added_Si": {"O": {"mean_number": 4.3, "mean_length_angstrom": 1.68}}, "formation_energy_in_r2scan_ev": {"mean": -4.32, "standard_deviation": 0.6, "sites": 6}}, {"charge": "0", "sites_by_where_its_carriers_lie": {"some spread over the cell": 6}, "sites_where_it_is_the_lowest_of_the_charges_tried_somewhere_in_the_gap": 0}, {"charge": "−1", "sites_by_where_its_carriers_lie": {"some spread over the cell": 6}, "sites_where_it_is_the_lowest_of_the_charges_tried_somewhere_in_the_gap": 0}], "film": {"cells": 6, "atoms_in_a_cell": {"Ga": 15, "In": 15, "O": 60, "Zn": 15}, "atoms_of_all_its_cells_by_number_of_bonds_in_r2scan": {"Ga": {"4": 48, "5": 37, "6": 5}, "In": {"5": 43, "6": 47}, "O": {"2": 1, "3": 147, "4": 210, "5": 2}, "Zn": {"3": 1, "4": 60, "5": 28, "6": 1}}, "density_in_r2scan_rvv10_g_per_cm3": 6.09, "static_dielectric_constant_in_r2scan": 12.78, "electronic_dielectric_constant_in_r2scan": 4.14, "gap_in_hse06_ev": 2.69, "gap_in_r2scan_ev": 1.5, "cells_found_to_trap_one_hole_stably_with_nothing_added_in_hse06": "6 of 6", "level_of_that_hole_above_valence_edge_in_hse06_ev": {"mean": 0.62, "standard_deviation": 0.11, "sites": 6}, "cells_found_to_trap_one_electron_stably_with_nothing_added_in_hse06": "0 of 6"}, "run_times": ["a batch of r²SCAN relaxations in our DFT code, 54 runs (105 atoms): 16 to 699 s each on 16 vCPUs (AMD EPYC).", "a batch of r²SCAN single points in our DFT code, 6 runs (105 atoms): 10 to 14 s each on 16 vCPUs (AMD EPYC).", "a batch of HSE06 relaxations in our DFT code, 30 runs (105 atoms): 77 to 661 s each on 16 vCPUs (AMD EPYC).", "a batch of HSE06 single points in our DFT code, 6 runs (105 atoms): 35 to 43 s each on 16 vCPUs (AMD EPYC)."]}